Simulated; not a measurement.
{"property": "binding of a point defect to a dislocation", "host": "Ge", "host_structure": "diamond-cubic", "dislocation": "90° Shockley partial", "burgers_vector": "1/6⟨112⟩, 2.32 Å long", "line": "⟨110⟩", "glide_plane": "{111}", "form": "glide set, with the double-period reconstruction", "defect": "interstitial N", "series": ["Interstitials at the 90° Shockley partial (double period) in Ge, by defect", "Interstitial N at the dislocations of Ge, by dislocation", "Interstitial N at the 90° Shockley partial (double period) in diamond-cubic elements, by host"], "definition": "The defect's energy in the perfect crystal less that at its best place found at the core, each over the same cell without it, so that a positive value means attraction. The defect is defined by the atoms added and removed, and may take any shape. The main value has the Fermi level at the middle of each method's own gap, and on each side the charge that HSE06 makes stable there, among those found. The cores' own bands keep their filling.", "cell": "A periodic cell of 576 atoms, 16.1 Å long along the line, has two straight dislocations of opposite sign, joined by a ribbon of intrinsic stacking fault. Each lies 20 Å from the nearest other, and the cell was strained to cancel its mean stress, except along the line. One dislocation takes the defect.", "method": "Plane-wave PAW DFT in our DFT code, at 0 K, with no vibrations or spin–orbit coupling. Every run has a cutoff of 330 eV (the middle of its fade, and below the program's default for many elements), with our DFT code's larger frozen core for Ge, and Gaussian smearing of 0.01 eV. r²SCAN relaxed the structures, at its own lattice. The values in HSE06 and a dielectric-dependent r²SCAN hybrid (5.6% exact exchange, which is 1/ε∞ in r²SCAN) are single points on those. Each supercell's energy follows our DFT code's search for lower electronic states, magnetic ones included. The reference is a perfect supercell of 576 atoms with the same length along the line. Forces are under 0.02 eV/Å, at the k-point (¼, ¼, ¼). Charged cells have Kumagai and Oba's correction, with r²SCAN's static permittivity (a mean of 17.7), and the two cells are aligned by the potential at the atoms farthest from the cores. A charge counts only where our own test finds its carriers bound to the defect, and not spread through the cell or along a core. A carrier that only a hybrid's own relaxation would trap is missed.", "search": "At the core the learned potential PET-MAD made 96 relaxations, from unlike hollows and other places and from random leaps. At each charge of the main search another learned potential relaxed 76 starts. In 72 more in all, the interstitial had changed places with a near atom. DFT relaxed 13 structures: the lowest of those, and at other charges its own lowest. The perfect crystal was searched likewise, with 9 in DFT.", "known_errors": "This kind of calculation missed its small check against measurements. In Si, r²SCAN binds neutral O 44% and neutral B 90% more strongly than measured, and neutral Au 53% more weakly, though measurements average over sites. A weaker check of sites, mostly against images of nitride alloys, passed with 9 of 10: in eight cases in GaN, AlN and diamond (four from one experiment) r²SCAN puts the solute on the observed side of the core, as its size alone would, and in GaN it picks the dislocation that gathers more Al, but not the one that gathers more Mg. Binding energies in other hosts, and the charge levels, are unchecked. In 15 repeats, a cell with 1.8 times the atoms changed r²SCAN's binding by 0.025 eV (3%) on average, and by up to 0.08 eV (20%) for a charged dopant in GaAs. In 5, a longer line changed it by 0.016 eV (1%) on average. In 29 random cases, two searches from different seeds, one twice as wide and neither with exchanges of atoms, gave main values within 0.05 eV in 25. For a vacancy and an interstitial in SiC they differed by 0.6 and 0.7 eV (19 and 66%). In 6 cases the energy at some charge differed by over 0.1 eV, so the other charges and the levels are less sure. On 67 bindings in 14 semiconductors, r²SCAN in VASP differed by 0.024 eV (2%) on average, and at most by 0.18 eV (43%), for Cu in InP. That leaves out five in which VASP ended in another spin state, and those in which it gave no value. In 58 tests of r²SCAN, PBEsol and RPBE on small cells, these settings gave forces within 0.5% of those at 600 eV with the default cores.", "doubts": ["Some of these results are doubtful; see the notes after them."], "charge": {"at_the_core": -1, "in_the_perfect_crystal": -1}, "binding_energy_eV": {"r²SCAN": 1.9, "HSE06": 1.99, "dielectric-dependent r²SCAN hybrid": 1.91}, "agreement": "All find attraction. They span 0.09 eV, or 5% of their mean size.", "by_charge": {"+1": {"r²SCAN at the core": "not calculated", "r²SCAN in the perfect crystal": "3 Ge at 1.81–1.90 Å, 0.0 μB"}, "0": {"r²SCAN at the core": "3 Ge at 1.86–1.89 Å, 1.0 μB, and metastable, as freeing carriers to a band gains 0.07 eV", "r²SCAN in the perfect crystal": "3 Ge at 1.84–1.89 Å, 1.0 μB"}, "−1": {"r²SCAN at the core": "3 Ge at 1.89–1.90 Å, 0.0 μB", "r²SCAN in the perfect crystal": "2 Ge at 1.78 Å, 0.0 μB", "binding_eV": {"r²SCAN": 1.9, "HSE06": 1.99}}}, "charge_levels": {"about": "Transitions between the charges that count, in eV above the perfect crystal's valence edge, so with no shallow, hydrogen-like ones. HSE06 has only the charges that r²SCAN makes stable, or nearly so, in or near its gap, at the core or in the crystal. The core's are given only within the window in which the clean core stays neutral, as judged by the clean array's bands and by opening a bond to trap two carriers.", "r²SCAN": {"crystal's_gap": 0.34, "in_the_perfect_crystal": {"+1/−1": 0.11}, "window": [0.02, 0.24], "at_the_core": "none found", "binding_eV_with_the_Fermi_level_at_the_window's_ends": [1.73, 1.9]}, "HSE06": {"crystal's_gap": 0.77, "in_the_perfect_crystal": {"+1/0": 0.31, "0/−1": 0.37}, "window": [0.04, 0.61], "at_the_core": {"0/−1": 0.07}, "binding_eV_with_the_Fermi_level_at_the_window's_ends": [1.42, 1.99]}}, "by_place": {"about": "r²SCAN's binding at each unlike place that it relaxed, with the charge −1 there and in the perfect crystal.", "columns": ["x from the core's middle (Å)", "y", "the clean site's volume (% over the crystal's)", "nearest atoms", "binding (eV)"], "rows": [[1.2, -0.2, 2.2, "3 Ge at 1.89–1.90 Å", 1.9], [2.5, -0.2, 1.1, "3 Ge at 1.86–1.92 Å", 1.7], [1.3, -0.2, 2.2, "3 Ge at 1.85–1.89 Å", 1.65], [1.3, -0.1, 1.1, "3 Ge at 1.88–1.93 Å", 1.63], [-1.1, -0.3, 1.8, "3 Ge at 1.85–1.89 Å", 1.61], [-0.8, -0.4, 2.5, "3 Ge at 1.87–1.94 Å", 1.52], [1.1, -0.3, 1.4, "3 Ge at 1.87 Å", 1.47], [1.0, -0.4, 2.0, "3 Ge at 1.86–1.94 Å", 1.46]]}, "structures_in_r²SCAN": {"about": "Of the main states. Atoms are given in Å from the guest, with z along the line, and at the core y normal to {111}. The crystal's nearest neighbours are 2.46 Å apart. An interstitial's clean site is the six nearest atoms of the clean cell. A Löwdin charge depends on its basis, and suits only a comparison of the two places.", "clean_core": {"period_ang": 8.03, "in_8.03_ang_of_line": {"rings_of_3_4_5_or_7_atoms": {"5": 4, "7": 8}, "atoms_without_their_four_usual_neighbours": {}}, "shortest_and_longest_bonds_ang": {"Ge–Ge": [2.4, 2.58]}, "least_and_greatest_bond_angle_deg": [94, 134]}, "at_the_core": {"ang_from_the_core's_middle": 1.2, "side": "level with its middle", "clean_site's_Voronoi_volume_percent_over_the_crystal's": 2.2, "electron's_potential_energy_at_the_clean_site_over_the_far_atoms'_eV": 0.03, "nearest_atoms": "3 Ge at 1.89–1.90 Å", "host_atoms_that_moved_over_0.3_bonds": 3, "Lowdin_charge_e": -0.79, "moment_added_to_the_cell_muB": 0.0, "charge_correction_eV": 0.04, "atoms": ["N 0.00 0.00 0.00", "Ge -1.49 0.61 0.98", "Ge 1.81 -0.31 0.48", "Ge -0.37 -0.52 -1.79", "Ge -1.22 3.06 0.65", "Ge -1.00 -2.86 -1.49", "Ge 3.01 0.57 -1.47", "Ge 2.25 -2.74 0.58", "Ge -0.02 -3.55 0.63", "Ge -1.65 -0.41 3.28", "Ge 1.74 -0.46 -3.30", "Ge 2.88 0.63 2.50", "Ge -1.80 0.60 -3.39", "Ge -3.90 -0.24 0.49", "Ge -1.13 -2.76 2.69", "Ge 1.22 3.79 0.58", "Ge 2.51 3.02 -1.43"]}, "in_the_perfect_crystal": {"nearest_atoms": "2 Ge at 1.78 Å", "host_atoms_that_moved_over_0.3_bonds": 0, "Lowdin_charge_e": -0.87, "moment_added_to_the_cell_muB": 0.0, "charge_correction_eV": 0.05, "atoms": ["N 0.00 0.00 0.00", "Ge -1.50 -0.53 0.79", "Ge 1.51 0.51 0.79", "Ge -2.55 0.36 -1.18", "Ge 2.56 -0.39 -1.18", "Ge 1.18 0.39 -3.06", "Ge -1.17 -0.41 -3.06", "Ge 1.28 2.93 0.91", "Ge -1.27 -2.95 0.91", "Ge -2.35 0.39 2.89", "Ge 2.35 -0.41 2.89", "Ge 0.01 3.62 -1.09", "Ge -0.01 -3.64 -1.09", "Ge -2.33 2.81 -1.11", "Ge 2.33 -2.83 -1.11", "Ge 1.17 2.84 -3.11", "Ge -1.16 -2.86 -3.11"]}}, "notes_on_the_results": {"doubts": ["Atoms over two bonds from the defect moved by up to 1.3 Å, so the core has shifted or been rebuilt, and the value holds for one defect in each 16 Å of line.", "Our DFT code warned of gap_may_close in HSE06 and the dielectric-dependent r²SCAN hybrid."]}, "run_times": ["r²SCAN relaxation of the host alone in the dipole's cell, with a search for lower electronic states, in our DFT code (576 atoms): 376 s on 32 vCPUs (AMD EPYC).", "a search of a defect's sites and shapes, with the learned potential PET-MAD, 2 runs (576 atoms): 249 to 620 s each on 16 vCPUs (AMD EPYC, Intel Xeon).", "r²SCAN relaxation of the defect in the dipole's cell, with a search for lower electronic states, in our DFT code, 13 runs (577 atoms): 32 to 83 s each on one H100.", "relaxations with a learned potential, and not DFT, 13 runs (577 atoms): 5 to 22 s each on one shared H100.", "r²SCAN relaxation of the host after the guest has left, in the dipole's cell, with a search for lower electronic states, in our DFT code, 4 runs (576 atoms): 30 to 35 s each on one H100.", "HSE06 single point of the defect in the dipole's cell, with a search for lower electronic states, in our DFT code, 2 runs (577 atoms): 55 to 57 s each on one H100.", "HSE06 single point of the host alone in the dipole's cell, with a search for lower electronic states, in our DFT code (576 atoms): 48 s on one H200.", "r²SCAN relaxation of carriers that the clean core traps, in the dipole's cell, with a search for lower electronic states, in our DFT code, 2 runs (576 atoms): 417 to 443 s each on 32 vCPUs (AMD EPYC).", "dielectric-dependent r²SCAN hybrid single point of the defect in the dipole's cell, with a search for lower electronic states, in our DFT code (577 atoms): 69 s on one H100.", "dielectric-dependent r²SCAN hybrid single point of the host alone in the dipole's cell, with a search for lower electronic states, in our DFT code (576 atoms): 61 s on one H200.", "r²SCAN relaxation of the host alone in the perfect supercell, with a search for lower electronic states, in our DFT code (576 atoms): 359 s on 32 vCPUs (AMD EPYC).", "r²SCAN relaxation of the defect in the perfect supercell, with a search for lower electronic states, in our DFT code, 8 runs (577 atoms): 441 to 1,499 s each on 32 vCPUs (AMD EPYC).", "r²SCAN relaxation of the defect in the perfect supercell, with a search for lower electronic states, in our DFT code (577 atoms): 54 s on one H100.", "HSE06 single point of the defect in the perfect supercell, with a search for lower electronic states, in our DFT code, 2 runs (577 atoms): 52 to 56 s each on one H100.", "HSE06 single point of the host alone in the perfect supercell, with a search for lower electronic states, in our DFT code (576 atoms): 46 s on one H200.", "HSE06 single point of the defect in the perfect supercell, with a search for lower electronic states, in our DFT code (577 atoms): 48 s on one H200.", "dielectric-dependent r²SCAN hybrid single point of the defect in the perfect supercell, with a search for lower electronic states, in our DFT code (577 atoms): 67 s on one H200.", "dielectric-dependent r²SCAN hybrid single point of the host alone in the perfect supercell, with a search for lower electronic states, in our DFT code (576 atoms): 62 s on one H200."]}